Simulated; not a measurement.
{"formula": "Rb2Li2PdO4", "space_group": "C2/m", "property": "effective masses", "method": {"name": "r²SCAN without spin–orbit coupling or phonons, as the bare bands' conductivity masses, averaged over each edge's carriers at 300 K", "program": "The DFT code and BoltzTraP2 26.3.1"}, "notes": ["A carrier's mass is the harmonic mean over directions.", "The distance to the next band is the least at one k-point, among the states within 0.1 eV of the edge.", "Values are capped at 50 mₑ. A heavier mass is only rough, and the interpolation's noise can make it far too light.", "Coordinates of k are in the reciprocal axes of the conventional cell.", "The remaining notes are on the crystal's structure and ground state.", "In our tests on compounds of Rh, Ir, Pd, Pt or Au with oxygen or a halogen, the gap in r²SCAN was typically 30 to 50% narrower than HSE06's, which may itself be too wide."], "caution": "Some of these results are doubtful; see the notes after them.", "values": {"electron_mass_mₑ": 3.8, "electron_masses_by_direction_mₑ": {"along b": 2.5, "along c": 2.7, "normal to the bc plane": "over 50"}, "electron_density_of_states_mass_mₑ": 6.9, "effective_density_of_conduction_states_at_300_K_per_cm3": 4.5e+20, "conduction_bottom_at": "zone-boundary point k = (0.5, 0.5, −0.5)", "distance_to_the_next_conduction_band_eV": 1.09, "hole_mass_mₑ": 5.6, "hole_masses_by_direction_mₑ": {"at 17° from a": 3.1, "at 17° from the normal to the ab plane": 8.0, "along b": 12}, "hole_density_of_states_mass_mₑ": 9.4, "effective_density_of_valence_states_at_300_K_per_cm3": 7.2e+20, "valence_top_at": "zone-boundary point k = (1, 0, 0)", "distance_to_the_next_valence_band_eV": 0.02}, "structure": {"cell": {"a": 12.049, "b": 3.283, "c": 6.175, "beta": 108.02}, "sites": [["Rb", "4i", 0.1386, 0, 0.557], ["Li", "4i", 0.3236, 0, 1.0004], ["Pd", "2a", 0, 0, 0], ["O", "4i", 0.1809, 0, 0.1338], ["O", "4i", 0.4836, 0, 0.1957]], "relaxed_in": "r²SCAN", "starting_structure": "a calculated one from the Alexandria database"}, "ground_state": {"method": "r²SCAN", "program": "dft", "energy_above_hull_meV_per_atom": 4, "magnetic_order": "none"}, "notes_on_the_results": {"notes": ["Electrons, whose edge lies at the zone-boundary point k = (0.5, 0.5, −0.5): 2.47 mₑ along b, 2.66 along c and 260 normal to the bc plane, with a harmonic mean of 3.82. Their density-of-states mass, with all bands and valleys, is 6.86 mₑ. At the edge's own wavevector, the next band lies 1.28 eV higher. Among the states within 0.1 eV of the edge, that vertical distance falls to about 1.09 eV.", "HSE06 puts the valence top near k = (1, 0.11, 0), so the holes' masses may differ from these.", "The gap of these bands, 1.11 eV, is well under HSE06's with spin–orbit coupling, 2.41, so their edges may be other states than the real ones, or have other shapes."], "on_the_method": {"known_error": "We have no test on bands as narrow as its electrons' and holes', whose masses depend strongly on the functional, and whose real carriers often hop as small polarons."}}, "run_times": {"this_property": ["r²SCAN single point with band energies, 2 runs (9 atoms, 80 k-points): 9 s (bands at 144 k-points) and 9 s (bands at 1 k-point) on 4 vCPUs (AMD EPYC).", "r²SCAN single point with band energies, 3 runs (9 atoms, 80 k-points): from 9 s (bands at 298 k-points) to 19 s (bands at 320 k-points) on 16 vCPUs (Intel Xeon), summing to 37 s.", "BoltzTraP2, band interpolation and Boltzmann transport (9 atoms, 3 bands, 402 irreducible k-points): 4 s on 4 vCPUs (AMD EPYC).", "Together these used 11 vCPU-minutes."]}}